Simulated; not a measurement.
{"fragment": "SiHI2", "formula": "SiHI2", "covered_by": "PF3*, 5 in the cell, or 3.7 a nm²", "face": "Mo₃Si(110)", "about": "Part of a network of reactions for the thermal atomic layer deposition of Mo3Si on itself. The slab was cut from the crystal at rev-vdW-DF2's lattice (a = 4.891 Å), and is 6.7 Å thick, with its lowest 44% of atoms held and Si outermost. In rev-vdW-DF2 it had the lowest surface energy of 15 endings of 5 low-index faces that aren't polar, each in its smallest cell, at chemical potentials midway between those of the film's equilibria with its two neighbouring solids. In rev-vdW-DF2's tests of this slab with Cl, CO and an adatom, a finer k-mesh than the energies' moved an energy of adsorption by up to 0.008 eV (0.5%), a wider cell (where the site was the same) by 0.005 eV (0.3%), and more held layers by 0.05 eV (3.1%), where the percentages are of those energies' mean size.", "method": "Plane-wave PAW DFT in our DFT code. rev-vdW-DF2 made the structures and vibrations, from starts that learned potentials proposed, and r²SCAN+rVV10, optB88-vdW and RPBE are single points on those structures. optB88-vdW is close kin to rev-vdW-DF2, so their agreement shows little. RPBE has no dispersion, so it binds large fragments too weakly, to the slab and to each other. A star marks what is adsorbed. Energies are electronic, with no zero-point energy unless they say so. PET-MAD ran with D3 dispersion. The slab is Mo48Si24, with its lowest 32 atoms held, in a cell of 1.35 nm² by 22.5 Å, with a dipole correction. Its k-mesh is 2×2 shifted for structures and 3×3 shifted for energies, which are extrapolated from a Gaussian smearing of 0.2 eV. Each energy had a search for lower electronic states. rev-vdW-DF2's also tested for a magnet, and the other methods have spin only where it found one. In a bond or a structure the slab's atoms are marked (s) and the layer's (l), and z is from the slab's highest atom under the layer alone. Atoms count as bonded within 1.22 times the sum of their covalent radii plus 0.1 Å, and hollows of different stacking aren't told apart. Wavenumbers are with the slab held still, so by the reduced mass the stretch of a bond to one of its atoms is too low, by up to about half where that atom is much the lighter. The layer is held still too, so the stretch of a heavy atom's bond to one of its light atoms can be several times too low. The layer's copies are spectators, and whatever the equation names is added to them. Every structure has that same count, which stay whole on the slab but are arranged anew, and its energy is taken against the layer alone, as its own search arranged it, which needn't be the lowest way. What is added can squeeze the spectators into the rest of a small cell, which can cost more than on a wide face at this coverage. Only a metal atom that is added, bare or in a complex, may bond to spectators, and not if one of its ligands is their like. Any other bond to one counts as another species, and so as another step. Whether such a layer would form, or last at a process's temperature, isn't tested here.", "the_layer_alone_in_rev-vdW-DF2": {"copies_by_their_bonds": {"P to 1 Mo": 5}}, "known_errors": ["Against 9 binding energies of H, O and small molecules on Ru, Rh and Ir, derived from measurements, the mean absolute error was 0.33 eV (29% of the mean size) in rev-vdW-DF2, 0.49 (43%) in r²SCAN+rVV10, 0.33 (29%) in optB88-vdW and 0.29 (25%) in RPBE. In rev-vdW-DF2, all of them were too strong. RPBE's error is mostly that of NH₃ and two alkanes, which it binds too weakly or not at all. In rev-vdW-DF2, 7 differences between them of over 0.2 eV (0.61 on average) were 25% off, and 100% had the right sign. So rev-vdW-DF2 missed our pass mark (0.2 eV and 25%, with differences under 50% off and 85% right in sign). Trends between faces are barely tested. No measured case had a halogen, a precursor or a large ligand, or was on Mo or a compound.", "That check is of clean faces. Among spectators only two values were checked, water's binding among O on Ru and CO's barrier to burning among O on Rh (with 0.44 of a layer, against the measured 0.5), and the mean absolute error was 0.18 eV (20% of the mean size) in rev-vdW-DF2, 0.33 (37%) in r²SCAN+rVV10, 0.18 (21%) in optB88-vdW and 0.27 (30%) in RPBE. These are too few for a pass.", "A lower arrangement may exist. A fragment that is no step's reactant has seldom had such a start.", "Of 161 random states and tops on covered faces, a search twice as long from another seed found one lower by over 0.1 eV for 29 (18%), by 1.12 eV at most, and only a higher one for 25. It found one for 1 of the 2 that had none.", "In 14 random cases with no spin in the narrower cells, VASP's r²SCAN+rVV10 gave the saddles' heights over their two ends within 0.008 eV of this program's on average (1.0% of their mean size), and 0.04 eV at worst."], "search": "The learned potential PET-MAD relaxed 64 starts, and then 32 changes to the lowest. Some were set aside, as a spectator rose out of contact with the slab (19 starts); a spectator broke up (4 starts); it broke up (3 starts). Another learned potential relaxed the lowest again. DFT relaxed 3 of the proposed structures.", "reaction": "2 HI(g) + SiH4(g) → SiHI2* + 2.5 H2(g)", "its_energy_eV": {"covered": {"rev-vdW-DF2": -2.48, "r²SCAN+rVV10": -2.51, "optB88-vdW": -2.58, "RPBE": -0.64, "range": "1.94 eV, 95% of their mean size (0.10 eV without RPBE)", "signs": "agree"}, "clean": {"rev-vdW-DF2": -3.33, "r²SCAN+rVV10": -3.3, "optB88-vdW": -3.33, "RPBE": -2.11}}, "rise_from_the_clean_face_eV": {"rev-vdW-DF2": 0.85, "r²SCAN+rVV10": 0.8, "optB88-vdW": 0.74, "RPBE": 1.47, "range": "0.73 eV, 76% of their mean size (0.11 eV without RPBE)", "signs": "agree"}, "in_rev-vdW-DF2": {"bonded": "I to 1 Mo and 1 Si; Si to 1 Mo", "bonded_on_the_clean_face": "I to 1 Mo (×2); Si to 1 Mo", "bonds_to_the_slab_Å": {"I1–Mo(s)": [2.98], "I1–Si(s)": [3.09], "Si2–Mo(s)": [2.51]}, "own_bonds_Å": {"I1–Si2": 2.71, "Si2–H3": 1.49, "Si2–I4": 2.52}, "bader_charge_e": -0.08, "bader_charges_e": {"I1": -0.27, "Si2": 1.21, "H3": -0.6, "I4": -0.43}, "work_function_eV": {"the_layer_alone": 5.36, "with_it": 5.23}, "wavenumbers_cm-1": "43 45 63 68 82 92 199 254 327 586 790 2158", "to_the_nearest_spectators_Å": ["I1–F(l) 3.05", "Si2–F(l) 3.12", "I1–F(l) 3.44"], "structure_Å": "I1 0.00 0.00 2.44; Si2 0.08 2.67 1.99; H3 -0.83 3.09 3.10; I4 2.19 3.60 2.99; Mo(s) 0.59 -0.34 -0.46; Si(s) -1.77 0.54 -0.04; Mo(s) -0.17 2.74 -0.50; F(l) 2.99 0.19 3.04; F(l) -2.75 1.88 3.05; F(l) -2.40 -2.46 2.53"}, "doubts": ["Some of these results are doubtful; see the notes after them."], "notes_on_the_results": {"doubts": ["In rev-vdW-DF2 2 of 3 starts of SiHI2* didn't stay as they were. The lowest of those became SiI2* + H*, 0.13 eV below the given state, which may be short-lived.", "In rev-vdW-DF2 1 of 5 starts of SiHI2* on the clean face didn't stay as they were. The lowest of those became SiI2* + H*, 0.47 eV above the given state, which may be short-lived."]}, "run_times": ["a search for a fragment's layers with the learned potential PET-MAD (120 atoms): 2,661 s on 16 vCPUs (AMD EPYC).", "anneals by molecular dynamics, and relaxations with a learned potential, and not DFT (92 atoms): 115 s on one shared H100.", "relaxations with a learned potential, and not DFT, 2 runs (92 to 96 atoms): 1 to 2 s each on one shared H100.", "rev-vdW-DF2 relaxation of a slab in our DFT code, 8 runs (92 to 96 atoms): 110 to 478 s each on 16 vCPUs (AMD EPYC, Intel Xeon).", "rev-vdW-DF2 single point on a slab in our DFT code, with a search for lower electronic states, 3 runs (92 to 96 atoms): 21 to 447 s each on 16 vCPUs (AMD EPYC, Intel Xeon).", "a search for a fragment's poses with the learned potential PET-MAD (76 atoms): 358 s on 16 vCPUs (AMD EPYC).", "a search for a fragment's poses among spectators with the learned potential PET-MAD (96 atoms): 587 s on 16 vCPUs (Intel Xeon).", "r²SCAN+rVV10 single point on a slab in our DFT code, with a search for lower electronic states, 2 runs (92 to 96 atoms): 153 to 239 s each on 16 vCPUs (AMD EPYC).", "optB88-vdW single point on a slab in our DFT code, with a search for lower electronic states, 2 runs (92 to 96 atoms): 75 to 110 s each on 16 vCPUs (AMD EPYC).", "RPBE single point on a slab in our DFT code, with a search for lower electronic states, 2 runs (92 to 96 atoms): 40 to 72 s each on 16 vCPUs (AMD EPYC).", "rev-vdW-DF2 force constants of an adsorbate by finite differences in our DFT code (96 atoms): 402 s on 16 vCPUs (AMD EPYC)."]}